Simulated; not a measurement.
{"formula": "Ce2BiON", "space_group": "I-4m2", "property": "band gap", "method": {"name": "HSE06, without phonons or spin–orbit coupling", "program": "dft", "known_error": "In our tests HSE06 left no gap in two magnets that are measured to have one of about 1 eV or more."}, "notes": ["The calculation keeps the crystal's symmetry, so it could miss a gap that needs orbitals or charges to order, or atoms to pair.", "The remaining notes are on the crystal's structure and ground state.", "r²SCAN leaves the 4f electron of trivalent Ce at the Fermi level, which can make an insulator a metal. A partly filled 4f shell has several states in r²SCAN, and a calculation can end in one that is up to 0.1 eV per atom above the lowest."], "caution": "The crystal's structure or ground state is in some doubt; see the notes after the results.", "structure": {"cell": {"a": 4.006, "c": 13.286}, "sites": [["Ce", "4e", 0, 0, 0.3353], ["Bi", "2a", 0, 0, 0], ["O", "2c", 0, 0.5, 0.25], ["N", "2d", 0, 0.5, 0.75]], "relaxed_in": "r²SCAN", "starting_structure": "a calculated one from the Alexandria database"}, "values": {"band_gap_eV": 0.0, "sizes_of_the_largest_moments_within_atomic_spheres_μB": {"Ce": 0.57}}, "ground_state": {"method": "r²SCAN", "program": "dft", "energy_above_hull_meV_per_atom": 0, "band_gap_eV": 0.0, "band_gap_with_spin_orbit_eV": 0.0, "magnetic_order": "antiferromagnetic"}, "notes_on_the_results": {"notes": ["The remaining notes are on the crystal's structure and ground state.", "DFT often gives a metal weak moments that the real one lacks, so this one's may not be real."]}, "run_times": {"this_property": ["HSE06 single point with band energies, 2 runs (10 atoms, 98 k-points, bands at 6 k-points, spin-polarised): 12 to 23 min each on 16 vCPUs (Intel Xeon).", "PBEsol+U single point, 2 runs (10 atoms, 16 k-points, spin-polarised): 16 to 28 s each on 4 vCPUs (Intel Xeon).", "PBEsol+U search for the lowest filling of the orbitals (10 atoms, 16 k-points, spin-polarised, light settings): 2.6 min on 4 vCPUs (Intel Xeon).", "Together these used 9.6 vCPU-hours."]}}